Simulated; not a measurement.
{"formula": "LuAg3Cl6", "space_group": "R-3", "property": "Bader charges", "method": {"name": "r²SCAN+rVV10, with Bader's analysis of the density", "program": "our DFT code", "known_error": "In our tests on over 100 crystals, our DFT code's and VASP's mean charges of an element differed by 0.01 e in the median, and by about 0.3 e at most, in perchlorates, where our DFT code's match a calculation with all the electrons."}, "notes": ["A Bader charge is not an oxidation state: in a salt it's usually smaller, and in an alloy it also counts how the atoms share the space.", "Our own script averages the atoms' charges, and gives any maximum of the density on a bond between two like atoms of a non-metal or metalloid to those atoms.", "The remaining notes are on the crystal's structure and ground state.", "r²SCAN+rVV10 puts Cu's and Ag's filled d levels too high, so such a compound's gap is typically 1 to 2 eV too narrow, and can close."], "structure": {"cell": {"a": 6.798, "c": 18.02}, "sites": [["Ag", "3a", 0, 0, 0], ["Ag", "6c", 0, 0, 0.3014], ["Lu", "3b", 0, 0, 0.5], ["Cl", "18f", 0.019, 0.3181, 0.5831]], "relaxed_in": "r²SCAN+rVV10", "starting_structure": "a calculated one from the Alexandria database"}, "values": {"mean_charges_e": {"Ag": 0.63, "Lu": 2.13, "Cl": -0.67}, "mean_basin_volumes_Å3": {"Ag": 19.8, "Lu": 13.1, "Cl": 27.9}}, "ground_state": {"method": "r²SCAN+rVV10", "program": "our DFT code", "energy_above_hull_meV_per_atom": 18, "magnetic_order": "none"}, "run_times": {"this_property": ["Our DFT code, r²SCAN+rVV10 single point with Bader charges (10 atoms, 196 k-points): 37 s on 4 vCPUs (Intel Xeon)."]}}